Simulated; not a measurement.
{"formula": "IrAuSn2", "space_group": "P-3m1", "property": "Mössbauer parameters", "of": {"nucleus": "197Au"}, "method": {"name": "r²SCAN", "program": "dft", "known_error": "Those of linear gold(I) were 11 to 38% too small, and those of square-planar gold(III) up to 1.9 mm/s off, most of all where the measured one is near zero."}, "notes": ["Spin–orbit coupling is left out, which can move the gradients at and beside Ir, Au and Sn. In our tests it moved some heavy elements' by next to nothing, and Bi's in Bi₂Se₃ by over half."], "values": {"sites": {"Au": {"isomer_shift_mm_per_s": null, "quadrupole_splitting_mm_per_s": -3.23, "Vzz_1e21_V_per_m2": -30.4, "asymmetry": 0, "Vzz_axis": "along c (towards a neighbouring Ir)"}}}, "structure": {"cell": {"a": 4.194, "c": 5.506}, "sites": [["Ir", "1a", 0, 0, 0], ["Au", "1b", 0, 0, 0.5], ["Sn", "2d", "1/3", "2/3", 0.2186]], "relaxed_in": "r²SCAN", "starting_structure": "a calculated one from the Open Quantum Materials Database"}, "ground_state": {"method": "r²SCAN", "program": "dft", "energy_above_hull_meV_per_atom": 4, "magnetic_order": "none"}, "notes_on_the_results": {"notes": ["The parameters are for atoms at rest. Velocities are for the γ ray of 77.3 keV. The splitting has the sign of eQVzz, for the ground level's tabulated quadrupole moment Q of +547 mb (Stone, IAEA, INDC(NDS)-0833, 2021).", "At Au the isomer shift comes out as +2.31 mm/s.", "By Löwdin's projections in the DFT code, Au's d orbitals hold 9.58 electrons, and dxy + dx²−y² − (dxz + dyz)/2 − dz² is +0.06, with z along the axis of Vzz. These counts move charge from anions to cations, so they compare only between sites with like neighbours, and to about 0.03 electron. A positive imbalance makes Vzz more positive, but uneven p orbitals, which aren't counted, often outweigh it.", "The isomer shift is against a source in Pt, from the density at the nucleus by a straight line that is fitted to the measured shifts of 12 sites. It misses those by nearly a fifth of their range, so the shift isn't given as a value."]}, "run_times": {"this_property": ["r²SCAN single point with electric field gradients (4 atoms, 13,122 k-points): 2.2 min on 4 vCPUs (Intel Xeon).", "r²SCAN single point with electric field gradients on a coarser k-mesh as a check (4 atoms, 6,000 k-points): 2.0 min on 4 vCPUs (Intel Xeon).", "r²SCAN single point (4 atoms, 2,916 k-points): 26 s on 4 vCPUs (AMD EPYC).", "Together these used 19 vCPU-minutes."]}}